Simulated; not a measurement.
{"material": "amorphous In₄₅Ga₂₈Ge₂₇ oxide", "family": "amorphous oxide semiconductors", "design": {"base": "In", "second": "Ge", "second_percent": 27, "third": "Ga", "third_percent": 28, "fourth": null, "fourth_percent": 0}, "nominal_atomic_percent": {"Ga": 10.63, "Ge": 10.25, "In": 17.08, "O": 62.05}, "method": "One cell of this glass, which learned potentials quenched from the melt and DFT then relaxed. One cell's values scatter about the glass's. Springs kept the hot anions from pairing. So fast a quench leaves more disorder than a real glass has, and the composition may really crystallise or unmix. VASP then calculated the cells in r²SCAN+rVV10 at one k-point, without spin. A cell counts as relaxed if no force is over 0.15 eV/Å. A learned potential proposes how the ions follow a strain or a field, and directions in which it slides are pinned. That can leave one cell's modulus a fifth too high. The moduli are Voigt's averages, an upper bound. Neighbours are counted within 1.32 times the cation's usual distance to its three nearest anions, and their means are over the cations. The mean bond length averages each kind of bond's median. The formation energy is from the elements' crystals and molecules, whose runs had their own cutoff and k-meshes, with no correction. The electrons' responses are plain r²SCAN's. The spectrum is of independent electrons on a finer mesh, with the empty bands raised by HSE06's shift. Tauc's line is fitted where α is 30,000 to 200,000 per cm, and no gap is given where it ends well below the cells' lowest transitions. The index is at 633 nm, from ε∞ in a finite field, with that spectrum's dispersion.", "check_against_measurements": {"summary": "Against measurements on dense films and bulk glasses of oxides and oxynitrides, this method's mean error, and its root-mean-square error in a change, were: density 1% low and 5% (45 cases); Young's modulus 18% low and 21% (29 cases); index 1% high and 3% (34 cases); dielectric constant κ 3% low and 37% (76 cases); Tauc gap 13% low and 23% (31 cases, and 1 with no value). Over amorphous materials of all sorts, they were 1% high and 2% for 50 bond lengths, and 1% high and 13% for 53 coordination numbers. No formation energy or thermal conductivity was compared.", "properties": {"density": {"bar": "met", "least_change_taken_as_resolved": "12%"}, "Young's modulus": {"bar": "missed, with an error in a change of 21% (23% among films), against a bar of 11% and 64% for predicting no change", "least_change_taken_as_resolved": "26%"}, "refractive index": {"bar": "missed, with an error in a change of 4.1% among films, against a bar of 3.5% and 19% for predicting no change", "least_change_taken_as_resolved": "7%"}, "dielectric constant κ": {"bar": "missed, with an error in a change of 37% (45% among films), against a bar of 15% and 90% for predicting no change", "least_change_taken_as_resolved": "57%"}, "mean bond length": {"bar": "missed, with an error in a change of 2.7% among films, against a bar of 2% and 22% for predicting no change", "least_change_taken_as_resolved": "4%"}, "mean coordination number": {"bar": "missed, with an error in a change of 13% (15% among films), against a bar of 10% and 69% for predicting no change", "least_change_taken_as_resolved": "17%"}}}, "atoms_in_the_cell": {"Ga": 11, "Ge": 11, "In": 17, "O": 64}, "density_g_per_cm3": 5.907, "youngs_modulus_gpa": 104.802, "mean_coordination": 5.154, "mean_bond_length_angstrom": 2.002, "formation_energy_ev_per_atom": -1.839, "bulk_modulus_gpa": 87.078, "shear_modulus_gpa": 40.327, "failures": [], "structure_from_the_learned_potential": {"cubic_cell_side_angstrom": 10.932, "positions_angstrom": {"Ga": [[10.733, 0.287, 10.374], [10.233, 9.911, 5.554], [5.18, 3.091, 4.467], [0.588, 6.832, 6.483], [1.422, 9.748, 8.029], [3.758, 0.088, 1.481], [0.239, 5.76, 0.271], [3.152, 5.28, 0.348], [8.546, 7.469, 6.933], [4.216, 0.505, 9.402], [2.575, 8.054, 1.433]], "Ge": [[8.384, 3.076, 10.821], [6.558, 5.106, 6.245], [0.941, 10.68, 2.408], [6.362, 0.483, 3.293], [5.413, 6.175, 9.075], [2.116, 8.797, 4.495], [1.383, 4.376, 3.119], [7.231, 10.425, 7.066], [0.388, 1.674, 7.465], [9.235, 1.974, 2.34], [7.272, 10.551, 10.156]], "In": [[3.738, 0.878, 6.582], [1.858, 2.508, 0.433], [9.413, 5.151, 8.74], [2.475, 3.924, 5.867], [9.801, 8.221, 9.893], [2.3, 6.507, 8.818], [4.532, 6.039, 3.396], [10.627, 7.348, 3.006], [8.388, 1.855, 5.67], [4.782, 8.531, 6.468], [9.568, 4.528, 5.06], [6.524, 2.673, 8.685], [8.198, 5.653, 1.642], [5.549, 3.1, 1.278], [7.113, 7.983, 4.237], [8.76, 9.785, 1.923], [5.602, 8.047, 0.877]], "O": [[2.967, 4.721, 3.851], [0.335, 10.864, 6.922], [1.632, 8.017, 7.537], [3.675, 2.275, 5.061], [1.885, 5.506, 7.033], [2.991, 10.657, 8.24], [9.244, 10.192, 10.854], [3.085, 8.059, 3.252], [6.586, 3.779, 10.558], [7.646, 6.361, 5.662], [7.868, 0.734, 2.404], [8.57, 10.701, 5.692], [6.686, 6.933, 2.39], [10.133, 2.595, 6.626], [3.575, 3.682, 1.14], [1.049, 7.342, 4.738], [5.024, 4.485, 5.737], [6.415, 5.087, 8.035], [0.346, 1.617, 9.224], [9.352, 4.767, 0.069], [9.299, 5.762, 3.409], [0.72, 9.94, 4.303], [1.105, 0.493, 0.737], [5.174, 1.146, 2.165], [9.336, 2.638, 3.949], [2.034, 6.968, 10.93], [0.064, 6.394, 9.408], [9.751, 7.222, 0.918], [10.231, 0.362, 2.692], [2.59, 0.077, 2.886], [5.462, 10.488, 6.632], [7.31, 1.387, 10.387], [9.976, 5.756, 6.756], [7.147, 8.673, 6.452], [0.389, 9.612, 9.524], [8.027, 9.944, 8.626], [6.424, 1.669, 4.582], [5.251, 7.203, 4.935], [0.662, 4.323, 4.723], [5.591, 10.291, 9.637], [5.652, 4.186, 3.088], [9.736, 2.003, 0.588], [7.055, 9.514, 0.707], [0.954, 2.926, 2.294], [3.883, 9.284, 0.864], [10.093, 8.312, 6.425], [0.925, 5.787, 2.112], [6.334, 6.763, 10.387], [3.57, 1.209, 0.026], [3.952, 5.289, 9.572], [7.948, 3.314, 1.71], [9.055, 8.675, 3.615], [7.323, 1.274, 7.348], [4.637, 1.945, 8.296], [3.078, 9.543, 5.729], [4.487, 7.331, 8.112], [1.986, 2.213, 7.017], [8.616, 3.274, 9.015], [4.064, 6.553, 1.43], [6.151, 9.741, 3.513], [7.736, 3.839, 5.967], [0.856, 8.925, 1.889], [8.487, 7.078, 8.708], [1.493, 4.439, 10.636]]}}, "structure_relaxed_by_dft": {"cubic_cell_side_angstrom": 10.848, "positions_angstrom": {"Ga": [[10.606, 0.351, 10.295], [10.079, 9.784, 5.366], [5.128, 3.007, 4.487], [0.626, 6.779, 6.452], [1.321, 9.702, 7.941], [3.764, 0.061, 1.417], [0.337, 5.494, 0.162], [3.228, 5.151, 0.294], [8.529, 7.395, 6.887], [4.195, 0.49, 9.247], [2.574, 7.895, 1.385]], "Ge": [[8.281, 3.041, 10.738], [6.305, 5.259, 6.045], [0.975, 10.556, 2.398], [6.302, 0.395, 3.303], [5.588, 6.079, 9.145], [2.165, 8.688, 4.444], [1.322, 4.353, 3.078], [7.193, 10.394, 7.031], [0.345, 1.707, 7.367], [9.156, 1.904, 2.327], [7.222, 10.528, 10.109]], "In": [[3.657, 0.851, 6.442], [1.886, 2.417, 0.399], [9.324, 5.117, 8.65], [2.499, 3.907, 5.796], [9.634, 8.206, 9.825], [2.503, 6.504, 8.702], [4.51, 5.994, 3.365], [10.526, 7.277, 2.959], [8.278, 1.92, 5.64], [4.798, 8.459, 6.592], [9.361, 4.591, 4.946], [6.401, 2.776, 8.556], [7.993, 5.796, 1.471], [5.571, 3.05, 1.306], [7.121, 7.955, 4.294], [8.725, 9.59, 1.892], [5.553, 8.041, 0.928]], "O": [[2.905, 4.726, 3.797], [0.275, 10.822, 6.798], [1.711, 7.983, 7.467], [3.553, 2.159, 4.86], [1.935, 5.478, 7.0], [2.941, 10.559, 8.116], [9.086, 10.234, 10.762], [3.167, 7.902, 3.231], [6.509, 3.871, 10.451], [7.733, 6.324, 5.532], [7.834, 0.622, 2.47], [8.452, 10.661, 5.64], [6.51, 6.94, 2.53], [9.988, 2.689, 6.613], [3.581, 3.592, 1.178], [1.051, 7.272, 4.683], [4.849, 4.223, 5.898], [6.455, 5.152, 7.881], [0.368, 1.642, 9.137], [9.307, 4.791, 0.123], [9.163, 5.733, 3.214], [0.798, 9.867, 4.26], [1.116, 0.438, 0.72], [5.176, 1.083, 2.13], [9.283, 2.619, 3.913], [2.107, 6.813, 10.759], [10.839, 6.397, 9.41], [9.265, 7.591, 1.052], [10.176, 0.311, 2.661], [2.636, 0.022, 2.852], [5.43, 10.436, 6.612], [7.155, 1.457, 10.34], [9.921, 5.723, 6.716], [7.084, 8.594, 6.435], [0.323, 9.558, 9.459], [7.989, 9.889, 8.575], [6.343, 1.576, 4.594], [5.266, 6.754, 5.256], [0.579, 4.379, 4.67], [5.564, 10.195, 9.533], [5.62, 4.158, 3.143], [9.666, 1.988, 0.567], [6.921, 9.543, 0.778], [0.906, 2.928, 2.203], [3.813, 9.176, 0.787], [10.075, 8.299, 6.468], [0.896, 5.76, 1.988], [6.468, 6.63, 10.548], [3.579, 1.189, 10.822], [4.101, 5.163, 9.485], [7.821, 3.21, 1.685], [9.099, 8.702, 3.789], [7.291, 1.325, 7.357], [4.561, 1.954, 8.155], [3.194, 9.411, 5.632], [4.614, 7.354, 8.32], [1.949, 2.232, 6.921], [8.546, 3.262, 8.954], [4.081, 6.463, 1.376], [6.002, 9.573, 3.56], [7.468, 3.895, 5.718], [0.9, 8.772, 1.875], [8.337, 7.02, 8.663], [1.592, 4.283, 10.398]]}}, "run_times": ["melt and quench on the learned potential PET-MAD-S 1.6 (with VASP's single points, to correct its pressure), 6 runs (100 to 103 atoms): 2,667 to 5,198 s each on 16 vCPUs (AMD EPYC, Intel Xeon).", "r²SCAN+rVV10 relaxation in VASP, 6 runs (100 to 103 atoms): 928 to 9,977 s each on 16 vCPUs (AMD EPYC).", "r²SCAN response to a field in VASP, 4 runs (100 to 103 atoms): 2,188 to 3,995 s each on 16 vCPUs (AMD EPYC, Intel Xeon).", "r²SCAN+rVV10 force constants in VASP, 4 runs (100 to 103 atoms): 1,506 to 2,452 s each on 16 vCPUs (AMD EPYC, Intel Xeon).", "r²SCAN+rVV10 elastic constants in VASP, 6 runs (100 to 103 atoms): 2,575 to 3,350 s each on 16 vCPUs (AMD EPYC, Intel Xeon).", "HSE06 levels in VASP, 4 runs (100 to 103 atoms): 268 to 389 s each on 16 vCPUs (AMD EPYC, Intel Xeon).", "r²SCAN optical spectrum in VASP, 4 runs (100 to 103 atoms): 1,466 to 2,544 s each on 16 vCPUs (AMD EPYC, Intel Xeon)."]}